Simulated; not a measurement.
{"formula": "Cr5Ir", "space_group": "Cmmm", "property": "optical response and colour of a metal", "method": {"name": "r²SCAN", "program": "dft", "known_error": "In our tests on 21 metals, its reflectance near 633 nm missed the measured one by 4 percentage points in the median, but by 19 to 28 in copper, TiN and AuAl₂, and in an earlier test by 38 in VN."}, "notes": ["The spectrum is that of independent particles, without local fields or spin–orbit coupling. The free electrons' damping isn't calculated, but taken as 0.1 eV. The transitions between bands are smeared by 0.1 eV, and their lifetimes, which would smooth peaks and dips, are left out.", "A reflectance is a flat surface's at normal incidence, and the colour is that of its mirror reflection in daylight. They and ε are means over polarisations. The film is free-standing and has that mean ε, and the sunlight is AM1.5G. The sphere is far smaller than the wavelength, and a value for a range is a mean over photon energy. The dip is the lowest clear local minimum from 390 to 750 nm, and its place is only rough.", "These are the figures of the magnetic order that is given, and can change much with that order. The plasma energy and colour can be far off if the moments are false.", "The lowest plasmon is taken as the first energy at which ε₁ rises through zero with an ε₂ under 2, or under 5 if that zero is sharp. The strongest peak of energy loss can lie far higher. Over 8 eV ε₁ often grazes zero, so the plasmon can be many eV wide, and another zero could have counted. Its energy hasn't been tested against measurement.", "The remaining notes are on the crystal's structure and ground state.", "r²SCAN puts the magnetic metals Cr, Fe and Co too low in energy beside many of their compounds, so one that has been made can seem unstable, most of all where that element is among its competing phases.", "r²SCAN can give a metal moments that are too large, or that the real one lacks, and can choose the wrong order.", "r²SCAN's large moments on Cr made several metals' volumes over 5% too large in our tests."], "values": {"unscreened_plasma_energy_of_free_electrons_eV": 3.04, "least_unscreened_plasma_energy_over_polarisations_eV": 2.69, "polarisation_of_plasmon_and_onset": "along c", "lowest_plasmon_eV": 13.01, "interband_onset_eV": null, "reflectance_percent": {"450 nm": 51, "550 nm": 52, "633 nm": 55, "650 nm": 57}, "permittivity_at_633_nm": {"ε1": 3.2, "ε2": 25}, "dip_in_reflectance": {"wavelength_nm": 490, "reflectance_percent": 50}, "interband_ε2": {"0.5 eV": 35, "0.75 eV": 33, "1 eV": 29, "1.25 eV": 30, "1.5 eV": 36, "2 eV": 24, "3 eV": 20, "5 eV": 13}, "colour_CIELAB": {"L*": 77, "a*": 2, "b*": 1, "C*": 3}, "sunlight_absorbed_by_an_opaque_piece_percent": 44, "daylight_through_a_10_nm_film_percent": 20, "width_of_hyperbolic_range_eV": 0.0, "absorption_of_a_small_sphere_in_water_um2_per_um3": {"400 to 700 nm": 10, "700 to 1350 nm": 3.4}, "mean_interband_ε2_from_800_to_2500_nm": 32}, "structure": {"cell": {"a": 4.249, "b": 12.669, "c": 2.98}, "sites": [["Cr", "2a", 0, 0, 0], ["Cr", "4i", 0, 0.329, 0], ["Cr", "4j", 0, 0.1642, 0.5], ["Ir", "2c", 0.5, 0, 0.5]], "relaxed_in": "r²SCAN", "starting_structure": "a calculated one from the Alexandria database"}, "ground_state": {"method": "r²SCAN", "program": "dft", "energy_above_hull_meV_per_atom": 60, "magnetic_order": "ferrimagnetic"}, "notes_on_the_results": {"notes": ["The free electrons' plasma energy is 3.04 eV (3.2 along a, 2.7 along b and 3.2 along c). The plasmon is given for light polarised along c, where the crystal conducts best. That polarisation's ε₁ first rises through zero at 0.60 eV, but with an ε₂ of 36 that is too damped to count as a plasmon. The lowest zero that is sharp, or has little loss, is the plasmon at 13.01 eV.", "For light polarised along c, the ε₂ of the transitions between bands is already over 1 at 0.3 eV, the lowest energy that is looked at, so no onset is given. A clear window, in which it stays under 1 just above the plasmon, is looked for only where the plasmon lies under 5 eV.", "At 633 nm, depending on the polarisation, it reflects 54% along a, 57% along b and 56% along c, a contrast of 3 points.", "The absorption of a small sphere of it in water has no strong, clear peak between 0.5 and 5 eV, but rises to 37 μm² per μm³ by 5 eV. The sphere's plasmon needs ε₁ near −3.5 and a small ε₂.", "From 3.66 eV to 4.04 eV, ε₁ is negative for one polarisation and positive for another, and that is the widest of several such stretches. But to count as hyperbolic it has to be larger in size than ε₂ in both, and no such range is 0.05 eV wide. Within that stretch it comes nearest at 3.80 eV, where ε is −1.8 + 22i along a, −1.1 + 21i along b and 0.28 + 19i along c."]}, "run_times": {"this_property": ["r²SCAN single point with independent-particle optics (6 atoms, 1,080 k-points, 540-point k-mesh for the optics, 103 bands, k·p interpolation between the k-points, spin-polarised): 2.9 min on 4 vCPUs (Intel Xeon)."]}}